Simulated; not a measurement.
{"formula": "Sr2Au4GaGe3", "space_group": "P-4m2", "property": "plasma frequency and Fermi velocity", "method": {"name": "r²SCAN", "program": "The DFT code and BoltzTraP2 26.3.1", "known_error": "In our tests on 28 metals, its plasma frequencies missed the measured ones by 13% in the median and were mostly too high, most of all in the magnets Fe and FeSn, at 1.7 and 2.6 times the measured."}, "notes": ["BoltzTraP2 interpolated the bands from 252 irreducible k-points. The sums over the Fermi surface are at 300 K, without spin–orbit coupling. The plasma frequency is Drude's, unscreened. All electrons are taken to have one mean free path λ, which isn't calculated. Correlations that make electrons heavier are left out."], "values": {"plasma_frequency_eV": 5.14, "rms_fermi_velocity_1e5_m_per_s": 7.36, "resistivity_times_mean_free_path_1e-16_ohm_m2": 14.2, "lowest_plasma_frequency_eV": 4.4, "highest_plasma_frequency_eV": 5.47, "resistivity_times_mean_free_path_along_best_axis_1e-16_ohm_m2": 12.6, "resistivity_times_mean_free_path_along_worst_axis_1e-16_ohm_m2": 19.3}, "structure": {"cell": {"a": 4.483, "c": 10.644}, "sites": [["Sr", "2g", 0, 0.5, 0.2456], ["Au", "1a", 0, 0, 0], ["Au", "1b", 0.5, 0.5, 0], ["Au", "2g", 0, 0.5, 0.6284], ["Ga", "1c", 0.5, 0.5, 0.5], ["Ge", "1d", 0, 0, 0.5], ["Ge", "2g", 0, 0.5, 0.8684]], "relaxed_in": "r²SCAN", "starting_structure": "a calculated one from the Alexandria database"}, "ground_state": {"method": "r²SCAN", "program": "dft", "energy_above_hull_meV_per_atom": 1, "magnetic_order": "none"}, "notes_on_the_results": {"notes": ["The plasma frequency is 5.47 eV in the ab plane and 4.40 along c, with a root mean square of 5.14. On their own k-mesh, these sums have 0.40 states per eV and atom at the Fermi level.", "The resistivity times λ is 12.6 × 10⁻¹⁶ Ω m² in the ab plane and 19.3 along c, with a harmonic mean of 14.2."]}, "run_times": {"this_property": ["r²SCAN single point with band energies (10 atoms, 216 k-points, bands at 50 k-points): 37 s on 4 vCPUs (AMD EPYC).", "r²SCAN single point with band energies, 4 runs (10 atoms, 216 k-points): from 16 s (bands at 105 k-points) to 36 s (bands at 320 k-points) on 16 vCPUs (AMD EPYC), summing to 2.0 min.", "BoltzTraP2, band interpolation and Boltzmann transport, 3 runs (10 atoms, 6 bands): from 6 s (252 irreducible k-points) to 7 s (105 irreducible k-points) on 4 vCPUs (AMD EPYC), summing to 20 s.", "Together these used 36 vCPU-minutes."]}}